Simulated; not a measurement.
{"material": "amorphous Ge₄₄Te₅₆", "family": "infrared chalcogenide glasses", "design": {"base": "Te", "second": "Ge", "second_percent": 44, "third": null, "third_percent": 0, "fourth": null, "fourth_percent": 0}, "nominal_atomic_percent": {"Ge": 44.0, "Te": 56.0}, "method": "One cell of this glass, which learned potentials quenched from the melt and DFT then relaxed. One cell's values scatter about the glass's. The melts were cooled under a load, which was chosen to bring six trial glasses near their measured densities. So fast a quench leaves more disorder than a real glass has, and the composition may really crystallise or unmix. VASP then calculated the cells in r²SCAN+rVV10 at one k-point, without spin. A cell counts as relaxed if no force is over 0.15 eV/Å. A learned potential proposes how the ions follow a strain or a field, and directions in which it slides are pinned. That can leave one cell's modulus a fifth too high. The moduli are Voigt's averages, an upper bound. Neighbours are counted within 0.4 Å of the sum of their covalent radii but not across four-membered rings, and their means are over the atoms. The mean bond length averages each kind of bond's median. The formation energy is from the elements' crystals and molecules, whose runs had their own cutoff and k-meshes, with no correction. The electrons' responses are plain r²SCAN's. The spectrum is of independent electrons on a finer mesh, with the empty bands raised by HSE06's shift. Tauc's line is fitted where α is 100,000 to 400,000 per cm. The index is at 1550 nm, from that spectrum alone. The index leaves out the defects' absorption, below the Tauc gap or under 0.25 eV in r²SCAN. A nearly gapless cell's index can be a fifth from the others'.", "check_against_measurements": {"summary": "Against measurements on chalcogenide films and glasses, this method's mean error, and its root-mean-square error in a change, were: density 3% low and 4% (32 cases, and 1 with no value); Young's modulus 14% low and 20% (32 cases); index 7% high and 11% (18 cases); dielectric constant κ 4% high and 24% (8 cases, and 2 with no value); Tauc gap 22% low and 29% (27 cases). Over amorphous materials of all sorts, they were 1% high and 2% for 50 bond lengths, and 1% high and 13% for 53 coordination numbers. Between like materials the Tauc gap did no better than predicting no change. There were too few cases to judge dielectric constant κ. No formation energy or thermal conductivity was compared.", "properties": {"density": {"bar": "met", "least_change_taken_as_resolved": "10%"}, "Young's modulus": {"bar": "missed, with an error in a change of 20%, against a bar of 13% and 44% for predicting no change", "least_change_taken_as_resolved": "22%"}, "refractive index": {"bar": "missed, with an error in a change of 11%, against a bar of 3.5% and 22% for predicting no change", "least_change_taken_as_resolved": "13%"}, "mean bond length": {"bar": "missed, with an error in a change of 2.7% among films, against a bar of 2% and 22% for predicting no change", "least_change_taken_as_resolved": "4%"}, "mean coordination number": {"bar": "missed, with an error in a change of 13% (15% among films), against a bar of 10% and 69% for predicting no change", "least_change_taken_as_resolved": "17%"}}, "failed": {"Tauc gap, between like materials": "an error in a change of 29%, against a bar of 9% and 24% for predicting no change"}}, "atoms_in_the_cell": {"Ge": 44, "Te": 56}, "density_g_per_cm3": 5.479, "youngs_modulus_gpa": 27.629, "mean_coordination": 2.9, "mean_bond_length_angstrom": 2.687, "formation_energy_ev_per_atom": 0.044, "refractive_index": 4.584, "tauc_gap_ev": 0.371, "bulk_modulus_gpa": 20.201, "shear_modulus_gpa": 10.86, "hse06_gap_between_levels_at_gamma_ev": 0.374, "failures": ["It gave no response to a field. Its gap in r²SCAN is under 0.25 eV, which is too narrow for a finite field."], "structure_from_the_learned_potential": {"cubic_cell_side_angstrom": 14.535, "positions_angstrom": {"Ge": [[10.074, 10.042, 13.443], [12.034, 1.436, 2.467], [1.586, 8.541, 9.692], [2.499, 12.43, 5.545], [5.169, 11.794, 11.934], [13.71, 11.577, 13.429], [13.789, 4.657, 6.283], [0.088, 3.328, 10.886], [10.155, 5.027, 4.348], [1.508, 9.137, 2.185], [3.214, 13.259, 12.914], [6.972, 6.344, 2.205], [11.9, 1.239, 6.254], [5.424, 12.206, 2.063], [9.874, 11.867, 0.672], [12.216, 8.798, 10.57], [1.664, 10.764, 10.754], [8.09, 13.417, 14.499], [5.254, 9.666, 8.884], [8.802, 13.928, 12.181], [1.201, 0.283, 12.145], [7.447, 2.829, 12.385], [12.067, 1.25, 12.623], [3.499, 2.642, 9.267], [5.037, 1.477, 1.061], [3.122, 5.724, 4.17], [2.714, 3.473, 5.622], [6.709, 4.975, 5.472], [13.771, 6.399, 3.094], [5.51, 14.088, 7.311], [7.143, 2.971, 8.64], [7.807, 7.579, 11.124], [9.198, 13.313, 6.08], [14.217, 5.552, 9.731], [5.804, 11.621, 7.379], [3.686, 7.938, 14.142], [2.876, 5.293, 1.692], [13.793, 12.186, 5.347], [3.43, 0.085, 6.119], [8.849, 9.971, 11.166], [9.852, 7.825, 7.917], [10.31, 12.265, 4.082], [10.501, 7.522, 1.854], [13.921, 3.007, 0.678]], "Te": [[5.46, 7.111, 4.397], [12.294, 3.213, 7.888], [9.198, 7.648, 4.089], [1.173, 6.879, 0.51], [1.345, 5.373, 7.615], [11.819, 13.13, 2.049], [1.764, 1.364, 7.623], [13.798, 8.483, 8.461], [8.801, 7.938, 14.449], [7.334, 3.848, 3.217], [7.322, 0.567, 5.767], [9.23, 1.611, 10.882], [10.452, 6.649, 10.33], [2.466, 2.645, 11.908], [8.565, 10.882, 2.771], [7.175, 0.015, 2.117], [0.121, 3.648, 4.073], [3.267, 12.45, 9.658], [13.891, 0.846, 10.275], [12.266, 6.593, 5.492], [1.049, 12.016, 3.401], [12.555, 9.124, 1.907], [3.998, 1.56, 4.128], [12.585, 8.966, 13.394], [6.353, 4.512, 10.779], [8.224, 10.976, 6.684], [10.159, 1.555, 0.317], [11.811, 10.522, 5.321], [11.485, 5.123, 1.682], [8.888, 3.955, 14.269], [6.581, 11.26, 14.266], [11.21, 13.029, 12.276], [10.217, 1.925, 4.409], [1.439, 7.759, 4.518], [5.454, 0.755, 9.604], [3.369, 13.802, 1.055], [5.04, 5.558, 0.233], [2.055, 2.917, 1.065], [3.264, 8.446, 7.721], [4.569, 10.932, 5.196], [1.538, 6.611, 11.37], [14.163, 0.411, 14.344], [8.871, 5.01, 6.932], [10.574, 10.389, 9.244], [7.5, 12.263, 10.537], [13.815, 11.772, 10.739], [4.998, 4.211, 7.308], [7.116, 7.77, 8.461], [4.943, 9.149, 11.458], [13.859, 0.258, 4.822], [11.001, 13.936, 7.853], [1.979, 10.831, 13.375], [4.187, 9.287, 1.902], [0.799, 11.811, 7.399], [5.679, 0.986, 13.017], [13.1, 4.094, 12.887]]}}, "structure_relaxed_by_dft": {"cubic_cell_side_angstrom": 14.634, "positions_angstrom": {"Ge": [[10.156, 10.196, 13.585], [11.968, 1.439, 2.361], [1.618, 8.669, 9.666], [2.525, 12.518, 5.551], [5.219, 11.999, 11.893], [13.929, 11.662, 13.594], [13.905, 4.555, 6.44], [0.066, 3.441, 11.097], [10.217, 5.139, 4.43], [1.524, 9.101, 2.149], [3.171, 13.39, 13.031], [7.067, 6.287, 2.13], [11.939, 1.134, 6.234], [5.424, 12.229, 2.11], [9.794, 12.288, 0.465], [12.539, 9.136, 10.621], [1.706, 10.872, 10.789], [7.714, 13.824, 14.415], [5.386, 9.634, 8.953], [8.882, 14.086, 12.138], [1.104, 0.233, 12.124], [7.515, 2.946, 12.542], [12.045, 1.387, 12.735], [3.473, 2.639, 9.278], [4.96, 1.427, 1.306], [3.224, 5.679, 4.166], [2.677, 3.54, 5.701], [6.764, 4.938, 5.483], [13.912, 6.216, 3.277], [5.589, 14.141, 7.33], [7.104, 2.99, 8.827], [8.03, 7.587, 11.184], [9.284, 13.276, 6.066], [14.252, 5.724, 9.767], [5.878, 11.67, 7.473], [3.725, 7.861, 14.207], [2.95, 5.218, 1.704], [13.871, 12.197, 5.374], [3.466, 0.073, 6.177], [9.024, 10.006, 11.287], [10.04, 7.921, 8.104], [10.323, 12.267, 3.996], [10.586, 7.57, 1.828], [14.059, 3.022, 0.761]], "Te": [[5.539, 7.069, 4.352], [12.312, 3.081, 7.924], [9.329, 7.779, 4.097], [1.238, 6.838, 0.526], [1.384, 5.255, 7.813], [11.859, 13.192, 2.039], [1.749, 1.274, 7.711], [13.944, 8.511, 8.381], [8.908, 8.018, 14.482], [7.431, 3.817, 3.208], [7.551, 0.574, 5.945], [9.23, 1.743, 10.893], [10.561, 6.737, 10.508], [2.492, 2.59, 11.954], [8.527, 11.06, 2.555], [7.101, 14.551, 2.27], [0.131, 3.563, 4.187], [3.209, 12.697, 9.739], [13.834, 1.032, 10.339], [12.399, 6.544, 5.631], [1.057, 12.067, 3.423], [12.599, 9.253, 1.895], [4.192, 1.702, 4.312], [12.713, 9.106, 13.623], [6.178, 4.481, 10.935], [8.259, 10.956, 6.622], [10.051, 1.596, 0.29], [11.891, 10.518, 5.219], [11.561, 5.152, 1.623], [9.094, 4.152, 14.337], [6.522, 11.434, 14.32], [11.298, 13.294, 12.45], [10.245, 1.909, 4.428], [1.492, 7.67, 4.491], [5.477, 0.778, 9.606], [3.318, 13.837, 1.121], [5.108, 5.497, 0.231], [2.107, 2.825, 1.096], [3.38, 8.483, 7.764], [4.635, 11.059, 5.234], [1.37, 6.832, 11.465], [14.168, 0.496, 14.399], [8.927, 4.996, 6.93], [10.659, 10.464, 9.288], [7.684, 12.255, 10.562], [13.886, 11.805, 10.847], [5.045, 4.301, 7.386], [7.235, 7.757, 8.513], [4.914, 9.32, 11.517], [13.924, 0.17, 4.816], [11.108, 13.897, 7.842], [2.005, 10.882, 13.427], [4.23, 9.253, 1.841], [0.814, 11.851, 7.444], [5.784, 1.013, 13.286], [13.304, 4.296, 13.144]]}}, "run_times": ["melt and quench on a learned NEP in LAMMPS, and an anneal on PET-MAD-S 1.6, 6 runs (100 atoms): 686 to 1,038 s each on 4 vCPUs (Intel Xeon).", "r²SCAN+rVV10 relaxation in VASP, 6 runs (100 atoms): 483 to 2,418 s each on 16 vCPUs (AMD EPYC, Intel Xeon).", "r²SCAN response to a field in VASP, 2 runs (100 atoms): 1,969 to 2,316 s each on 16 vCPUs (AMD EPYC).", "r²SCAN+rVV10 force constants in VASP, 2 runs (100 atoms): 620 to 768 s each on 16 vCPUs (AMD EPYC).", "r²SCAN+rVV10 elastic constants in VASP, 6 runs (100 atoms): 798 to 1,278 s each on 16 vCPUs (AMD EPYC, Intel Xeon).", "HSE06 levels in VASP, 4 runs (100 atoms): 149 to 255 s each on 16 vCPUs (AMD EPYC, Intel Xeon).", "r²SCAN optical spectrum in VASP, 4 runs (100 atoms): 328 to 815 s each on 16 vCPUs (AMD EPYC, Intel Xeon).", "r²SCAN response to a field in VASP, with no result, 2 runs: 54 to 55 s each on 16 vCPUs (Intel Xeon)."]}